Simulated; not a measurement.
{"material": "Ia-3 La₂O₃(110) on Fm-3m Au(110)", "what": "A dielectric film's permittivity, and the inverse capacitance of its ideal interface, calculated in r²SCAN+rVV10", "check_against_measurements": "The interface capacitance from this method failed its check against measurements, so it is only an ideal, abrupt interface's and shouldn't be taken for a real device's. On six measured capacitors it did worse than guessing, being about 60 m²/F too low for two of amorphous Al₂O₃, for which sapphire stood in, and from 7 too low to 9 too high for the others. The permittivities were far better than guessing, but also missed the bars that were set beforehand: the static one through a few crystals with soft modes, and the electronic one narrowly.", "cell": {"method": "Both lattices are from r²SCAN+rVV10 in VASP, and the electrode is strained to fit the film. This is the pair's smallest fit, whose faces needn't be those that would grow. The learned potential PET-MAD, with D3's dispersion, relaxed 32 placings and chose the endings and how the two lie. r²SCAN+rVV10 in our DFT code then relaxed the stack to 0.01 eV/Å, within any symmetry that it nearly had, and with the electrode's last 3 Å held where that potential left it. The DFT runs have no spin. It wasn't searched for unstable modes, and nothing tests whether the two would react.", "film": {"bulk_lattice_lengths_A": [11.335, 11.335, 11.335], "atoms": 140, "thickness_between_outer_atoms_A": 26.3, "plane_at_the_interface_before_relaxing": "4 O and 3 La"}, "electrode": {"bulk_lattice_lengths_A": [4.112, 4.112, 4.112], "atoms": 56, "thickness_between_outer_atoms_A": 9.1, "plane_at_the_interface_before_relaxing": "8 Au", "strain_in_the_plane": "−2.5% and −2.5%"}, "shortest_distance_across": "2.16 Å, from the electrode's Au to the film's O"}, "definitions": "The permittivity is along the film's normal. For a film of thickness t, 1/C per area is t/(ε ε₀) plus this one interface's inverse capacitance, and a capacitor's other interface adds its own. t counts from where the film would begin if all its atoms had the density of its middle, and each Å by which that plane is moved into the film adds 11.29/ε m²/F. A negative value only means that the film acts thinner than t. The added oxide thickness is the same quantity in Å of SiO₂. The electrode's imperfect screening is included. A small part of that, the Fermi level's rise within its bands, was worked out from its levels outside the program. Here t counts from 1.09 Å above the electrode's highest atom. Our DFT code's own output counts t from the input's dielectric_boundary, midway between the two sides, and lacks that small part, so it prints another value.", "with_relaxed_ions": {"method": "r²SCAN+rVV10, on 3×3 k-points with 0.15 eV of Gaussian smearing. A charged sheet over the film draws in 3×10¹² electrons per cm², and the values come from a straight line through the potential's change in the film. The ions relax in its field, at 0 K, with the film free along its normal and in shear but clamped in its plane. Constant forces cancel those that the first relaxation left.", "program": "Our DFT code (PAW, 500 eV)", "known_error": "The permittivity was a median of 4% from measurements at room temperature, on 39 crystals, but four of the five measured above 30 came out 18 to 110% too high. The inverse capacitance failed its check, and in trials on about 40 stacks a thicker film, a tighter relaxation or an electrode's finer k-mesh moved it by up to 0.8 m²/F, but for one that then fell into another structure.", "warnings": ["Some of these results are doubtful; see the notes after them."], "errors_from_the_lines_bend_and_any_leak_alone": {"permittivity": 0.2, "inverse_capacitance_m2_per_F": 0.1}, "static_permittivity": 16.7, "inverse_interface_capacitance_m2_per_F": -0.6, "added_oxide_thickness_A": -0.2, "notes_on_the_results": {"warnings": ["The gate stack's results may be inaccurate because the permittivity varies by 1.0% near the middle of the film. Use a thicker film of one material."]}}, "with_frozen_ions": {"method": "r²SCAN+rVV10, on 3×3 k-points with 0.15 eV of Gaussian smearing. A charged sheet over the film draws in 3×10¹² electrons per cm², and the values come from a straight line through the potential's change in the film. The ions are frozen.", "program": "Our DFT code (PAW, 500 eV)", "known_error": "The permittivity was 5% too high on average, against 36 measured crystals. This inverse capacitance wasn't compared with measurements. A k-mesh twice as fine moved it by up to 0.3 m²/F on ten electrodes. VASP repeated it within 0.5 on five of the six stacks that had a value in both codes.", "errors_from_the_lines_bend_and_any_leak_alone": {"permittivity": 0.002, "inverse_capacitance_m2_per_F": 0.02}, "electronic_permittivity": 4.03, "inverse_interface_capacitance_m2_per_F": 0.2, "added_oxide_thickness_A": 0.1}, "bulk_crystal": {"method": "The dielectric response of the film's bulk crystal in r²SCAN+rVV10, along the film's normal, at 0 K and in a fixed cell", "program": "our DFT code", "known_error": "Against measurements, the electronic value was 5% too high on average (41 crystals). The static one was a median of 5% off (43), but up to 60% too high where a mode is soft, and over three times too high in rutile.", "pressure_at_this_lattice_GPa": 0.3, "static_permittivity": 16.6, "electronic_permittivity": 4.03}, "structure": {"about": "As relaxed above. The first 140 atoms are the film's.", "cell_in_the_plane_A": [[9.816, 0.0], [-3.272, 9.255]], "symbols": "La O O O La La O O O La O La O O La La O O La O La O O O La La O O O La O La O O La La O O La O La O O O La La O O O La O La O O La La O O La O La O O O La La O O O La O La O O La La O O La O La O O O La La O O O La O La O O La La O O La O La O O O La La O O O La O La O O La La O O La O La O O O La La O O O La O La O O La La O O La O Au Au Au Au Au Au Au Au Au Au Au Au Au Au Au Au Au Au Au Au Au Au Au Au Au Au Au Au Au Au Au Au Au Au Au Au Au Au Au Au Au Au Au Au Au Au Au Au Au Au Au Au Au Au Au Au", "positions_A": "8.44 1.00 43.35; 2.62 3.96 43.25; -0.93 5.60 43.32; 0.95 0.92 43.18; -1.82 7.84 43.14; 4.74 3.23 43.12; 0.41 8.15 42.85; 5.49 8.11 42.97; 6.14 1.38 43.04; 1.35 5.94 42.95; 5.75 4.59 41.61; 1.51 2.49 41.58; 8.81 2.28 41.49; 2.73 7.08 41.32; 1.72 9.27 41.33; 8.18 4.66 41.29; 3.91 2.24 41.23; -2.24 7.01 41.01; 5.08 6.85 41.01; 0.77 4.78 40.99; 5.13 3.36 39.44; 0.60 8.14 39.39; 1.10 1.40 39.42; 6.04 1.07 39.30; 8.41 1.47 39.24; 1.84 6.10 39.24; 5.52 8.36 39.17; 7.45 3.78 39.10; 4.19 5.55 39.07; -1.78 8.29 39.03; 0.92 4.67 37.54; 4.76 0.17 37.48; 4.10 2.59 37.45; 7.37 6.70 37.34; 1.67 2.36 37.25; 4.95 6.98 37.24; 2.52 7.27 37.15; 9.07 2.13 37.03; -1.42 4.55 37.01; 2.40 0.06 36.95; 1.86 5.70 35.46; 5.68 8.40 35.39; 5.68 0.94 35.37; 4.35 5.62 35.30; 4.76 3.25 35.23; -1.79 7.89 35.24; 7.13 3.66 35.17; 2.27 3.35 35.09; -0.52 5.84 35.08; 8.03 1.33 35.00; -0.75 9.23 33.53; 4.76 7.12 33.46; 2.26 6.94 33.44; -0.52 2.49 33.32; -1.60 4.68 33.23; 4.94 0.04 33.23; 7.13 6.86 33.14; 4.35 2.40 33.01; 1.86 2.23 33.00; 7.37 0.12 32.93; -1.41 8.01 31.45; 7.13 3.51 31.38; 4.35 5.99 31.36; -0.52 5.69 31.29; 1.86 6.10 31.22; 8.40 1.47 31.22; 2.27 3.72 31.15; 0.93 8.41 31.08; 0.93 0.95 31.06; 4.76 3.65 30.99; 4.20 9.29 29.52; 8.03 4.81 29.44; -2.45 7.22 29.42; 4.09 2.06 29.30; 4.94 6.99 29.21; 1.67 2.36 29.21; -0.75 2.66 29.13; 2.52 6.76 29.00; 1.86 9.17 28.98; 5.69 4.68 28.91; 8.40 1.07 27.44; 2.41 3.77 27.37; -0.86 5.56 27.35; 1.08 1.00 27.28; -1.79 7.88 27.20; 4.76 3.25 27.21; 0.59 8.29 27.13; 5.54 7.98 27.06; 6.03 1.21 27.05; 1.49 5.96 26.97; 5.79 4.61 25.50; 1.48 2.49 25.43; 8.81 2.32 25.42; 2.76 7.12 25.28; 4.94 0.05 25.20; -1.60 4.68 25.20; 3.86 2.23 25.11; -2.19 7.03 24.99; 5.13 6.86 24.97; 0.82 4.74 24.89; 5.13 3.39 23.43; 0.59 8.13 23.35; 1.08 1.36 23.34; 6.03 1.06 23.26; 8.40 1.46 23.20; 1.86 6.10 23.18; 5.54 8.35 23.11; 7.48 3.79 23.05; 4.21 5.58 23.03; -1.79 8.27 22.95; 0.92 4.68 21.48; 4.74 0.19 21.42; 4.09 2.59 21.41; 7.37 6.69 21.25; 1.67 2.36 21.21; 4.95 6.99 21.18; 2.52 7.29 21.09; 9.07 2.13 20.99; -1.40 4.54 20.97; -0.87 9.31 20.90; 1.87 5.73 19.38; 5.67 8.35 19.29; 5.65 0.95 19.32; 4.34 5.65 19.25; 4.77 3.29 19.19; -1.79 7.88 19.12; 7.17 3.67 19.07; 2.28 3.38 19.07; -0.51 5.81 18.98; 8.03 1.31 18.94; 2.51 0.14 17.63; 4.76 7.11 17.40; 2.31 7.04 17.45; -0.45 2.52 17.44; -1.54 4.65 17.26; 4.91 0.06 17.23; 7.08 6.67 17.24; 4.28 2.41 17.09; 1.86 2.26 17.09; 7.31 0.08 17.05; 5.75 4.60 6.00; 6.56 2.29 7.38; 5.74 4.61 8.98; 6.57 2.28 10.45; 5.73 4.63 11.93; 6.62 2.33 13.46; 5.75 4.64 14.90; 0.84 4.60 6.00; 1.65 2.29 7.38; 0.84 4.61 8.98; 1.67 2.29 10.46; 0.83 4.60 11.94; 1.68 2.28 13.52; 0.84 4.59 14.95; 4.11 2.29 6.00; 1.65 9.23 7.38; 4.11 2.29 8.98; 1.67 9.23 10.46; 4.12 2.29 12.02; 1.66 9.19 13.55; 4.22 2.33 14.87; 4.11 9.23 6.00; 4.93 6.92 7.38; 4.11 9.24 8.98; 4.92 6.94 10.47; 4.11 9.22 12.03; 4.86 6.93 13.59; 7.39 0.04 14.89; -0.80 2.29 6.00; -3.25 9.23 7.38; -0.80 2.29 8.98; -3.26 9.23 10.46; -0.77 2.29 11.97; -3.25 9.25 13.53; -0.78 2.31 14.96; -0.80 9.23 6.00; 0.02 6.92 7.38; -0.80 9.24 8.98; 0.01 6.93 10.46; -0.79 9.23 11.95; 0.00 6.89 13.53; -0.80 9.19 14.89; 2.47 6.92 6.00; 3.29 4.60 7.38; 2.47 6.92 8.98; 3.29 4.61 10.46; 2.45 6.92 12.01; 3.27 4.63 13.51; 2.39 6.83 15.08; -2.43 6.92 6.00; -1.62 4.60 7.38; -2.44 6.92 8.98; -1.63 4.62 10.47; 7.35 6.92 12.05; -1.62 4.62 13.53; 7.34 6.97 15.00"}, "run_times": ["structure search with the learned potential PET-MAD and D3 (196 atoms): 406 s on 16 vCPUs (AMD EPYC).", "r²SCAN+rVV10 relaxation of the stack in our DFT code (196 atoms): 957 s on 32 vCPUs (AMD EPYC).", "r²SCAN+rVV10 gating of the stack with frozen ions in our DFT code (196 atoms): 1,635 s on 32 vCPUs (AMD EPYC).", "r²SCAN+rVV10 gating of the stack with relaxed ions in our DFT code (196 atoms): 6,568 s on 60 vCPUs (Intel Xeon).", "r²SCAN+rVV10 dielectric response of the bulk crystal in our DFT code (40 atoms): 202 s on 32 vCPUs (AMD EPYC)."]}